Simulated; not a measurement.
{"formula": "Ti2RhCu", "space_group": "P4/mmm", "property": "plasma frequency and Fermi velocity", "method": {"name": "r²SCAN", "program": "The DFT code and BoltzTraP2 26.3.1", "known_error": "In our tests on 28 metals, its plasma frequencies missed the measured ones by 13% in the median and were mostly too high, most of all in the magnets Fe and FeSn, at 1.7 and 2.6 times the measured."}, "notes": ["BoltzTraP2 interpolated the bands from 2040 irreducible k-points. The sums over the Fermi surface are at 300 K, without spin–orbit coupling. The plasma frequency is Drude's, unscreened. All electrons are taken to have one mean free path λ, which isn't calculated. Correlations that make electrons heavier are left out.", "These are the figures of the magnetic order that is given, and can change much with that order."], "caution": "The crystal's structure or ground state is in some doubt; see the notes after the results.", "structure": {"cell": {"a": 2.983, "c": 6.522}, "sites": [["Ti", "2g", 0, 0, 0.2536], ["Rh", "1c", 0.5, 0.5, 0], ["Cu", "1d", 0.5, 0.5, 0.5]], "relaxed_in": "r²SCAN", "starting_structure": "a calculated one from the Alexandria database"}, "values": {"plasma_frequency_eV": 3.09, "rms_fermi_velocity_1e5_m_per_s": 2.93, "resistivity_times_mean_free_path_1e-16_ohm_m2": 16.6, "lowest_plasma_frequency_eV": 2.73, "highest_plasma_frequency_eV": 3.25, "resistivity_times_mean_free_path_along_best_axis_1e-16_ohm_m2": 16.0, "resistivity_times_mean_free_path_along_worst_axis_1e-16_ohm_m2": 18.2}, "ground_state": {"method": "r²SCAN", "program": "dft", "energy_above_hull_meV_per_atom": 65, "magnetic_order": "antiferromagnetic"}, "notes_on_the_results": {"notes": ["The plasma frequency is 3.25 eV in the ab plane and 2.73 along c, with a root mean square of 3.09. On their own k-mesh, these sums have 0.62 states per eV and atom at the Fermi level.", "The resistivity times λ is 16.0 × 10⁻¹⁶ Ω m² in the ab plane and 18.2 along c, with a harmonic mean of 16.6.", "The remaining notes are on the crystal's structure and ground state.", "DFT often gives a metal weak moments that the real one lacks, so this one's may not be real."]}, "run_times": {"this_property": ["r²SCAN single point with band energies (4 atoms, 3,388 k-points, bands at 126 k-points, spin-polarised): 51 s on 4 vCPUs (Intel Xeon).", "r²SCAN single point with band energies, 7 runs (4 atoms, 3,388 k-points, spin-polarised): from 17 s (bands at 312 k-points) to 34 s (bands at 320 k-points) on 16 vCPUs, summing to 2.5 min.", "BoltzTraP2, band interpolation and Boltzmann transport, 4 runs (4 atoms, 8 bands): from 7 s (126 irreducible k-points) to 30 s (2,040 irreducible k-points) on 4 vCPUs (Intel Xeon), summing to 53 s.", "Together these used 47 vCPU-minutes."]}}